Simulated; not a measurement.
{"formula": "VO2", "space_group": "C2/m", "property": "plasma frequency and Fermi velocity", "method": {"name": "r²SCAN+U (U = 1 eV on V)", "program": "The DFT code and BoltzTraP2 26.3.1", "known_error": "In our tests on 28 metals, its plasma frequencies missed the measured ones by 13% in the median and were mostly too high, most of all in the magnets Fe and FeSn, at 1.7 and 2.6 times the measured."}, "notes": ["BoltzTraP2 interpolated the bands from 1102 irreducible k-points. The sums over the Fermi surface are at 300 K, without spin–orbit coupling. The plasma frequency is Drude's, unscreened. All electrons are taken to have one mean free path λ, which isn't calculated. Correlations that make electrons heavier are left out.", "These figures depend on the U, and this method can leave a real Mott insulator metallic.", "These are the figures of the magnetic order that is given, and can change much with that order.", "The remaining notes are on the crystal's structure and ground state.", "A real form can lie above another if it is made at high pressure or temperature. DFT can also misrank two forms, as r²SCAN puts rutile above anatase, and hcp Co above bcc.", "r²SCAN+U can choose the wrong magnetic order, or give one to a crystal that really has none.", "A U can give moments to a compound with one d electron that really has none, as it does the metal SrVO₃, and VO₂, whose ions really pair."], "caution": "Some of these results are doubtful; see the notes after them.", "values": {"plasma_frequency_eV": 1.42, "rms_fermi_velocity_1e5_m_per_s": 1.79, "resistivity_times_mean_free_path_1e-16_ohm_m2": 50.9, "lowest_plasma_frequency_eV": 0.24, "highest_plasma_frequency_eV": 2.38, "resistivity_times_mean_free_path_along_best_axis_1e-16_ohm_m2": 19.1, "resistivity_times_mean_free_path_along_worst_axis_1e-16_ohm_m2": 846, "spin_polarisation_of_current_percent": 100}, "structure": {"cell": {"a": 12.033, "b": 3.653, "c": 6.479, "beta": 106.49}, "sites": [["V", "4i", 0.1015, 0, 0.1849], ["V", "4i", 0.1923, 0, 0.767], ["O", "4i", 0.0607, 0, 0.8727], ["O", "4i", 0.1335, 0, 0.5068], ["O", "4i", 0.2695, 0, 0.1585], ["O", "4i", 0.3621, 0, 0.7889]], "relaxed_in": "r²SCAN+U (U = 1 eV on V)", "starting_structure": "a measured one from the Crystallography Open Database"}, "ground_state": {"method": "r²SCAN+U", "program": "dft", "energy_above_hull_meV_per_atom": 8, "magnetic_order": "ferromagnetic"}, "notes_on_the_results": {"notes": ["The plasma frequency is 2.38 eV along b, 0.57 at 2° from a and 0.24 at 2° from the normal to the ab plane, with a root mean square of 1.42.", "The resistivity times λ is 19.1 × 10⁻¹⁶ Ω m² along b, 191 at 2° from a and 846 at 2° from the normal to the ab plane, with a harmonic mean of 50.9.", "The mean plasma frequency is 1.42 eV for the majority spin and 0.00 eV for the minority spin, which add in squares. In these sums the two spins have 0.27 and 0.00 states per eV and atom. With one relaxation time, the current's spin polarisation is 100%, in favour of the majority spin.", "Its free electrons move almost only along one direction. Such a metal often opens a gap by a Peierls distortion, which needs a larger cell or less symmetry than the relaxation allows.", "The remaining notes are on the crystal's structure and ground state.", "The crystal lies 8 meV per atom above another structure of this formula, one from our own calculations in space group P2_1/c.", "The crystal comes out as a metal with its U, which suits insulators: a U favours moments, and an order of charges or orbitals that would open a gap can be missed."]}, "run_times": {"this_property": ["r²SCAN+U single point with band energies, 6 runs (12 atoms, 768 k-points, spin-polarised): from 39 s (bands at 551 k-points) to 1.8 min (bands at 320 k-points) on 16 vCPUs, summing to 6.5 min.", "BoltzTraP2, band interpolation and Boltzmann transport, 3 runs (12 atoms, 4 bands): from 3 s (144 irreducible k-points) to 6 s (1,102 irreducible k-points) on 4 vCPUs (Intel Xeon), summing to 12 s.", "Together these used 1.7 vCPU-hours."]}}